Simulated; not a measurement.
{"formula": "Cu3NbS4", "space_group": "P-43m", "property": "relaxed structure and ground state", "method": {"name": "PBE", "program": "dft", "in_general": "The crystal is relaxed with density functional theory in a plane-wave PAW code, using PBE, a GGA functional, with spin. DFT starts from a learned potential's guess (PET-MAD or PET-OMat) where that lies near the starting structure, and from the starting structure too where the guess goes far. A few collinear magnetic orders are tried wherever a moment survives, and the relaxation keeps the starting symmetry unless such an order lowers it. All this is at 0 K, for perfectly ordered crystals, without zero-point energy, spin–orbit coupling, a Hubbard U or long-range dispersion forces."}, "values": {"volume_Å3_per_atom": 21.27, "density_g_per_cm3": 4.02, "formation_energy_eV_per_atom": -0.621, "band_gap_eV": 1.66, "least_direct_gap_eV": 2.06, "magnetic_order": "none"}, "structure": {"cell": {"a": 5.541}, "sites": [["Cu", "3c", 0, 0.5, 0.5], ["Nb", "1b", 0.5, 0.5, 0.5], ["S", "4e", 0.2583, 0.2583, 0.2583]], "relaxed_in": "PBE", "starting_structure": "a measured one from the Crystallography Open Database", "before_relaxation": {"space_group": "P-43m", "cell": {"a": 5.5}, "sites": [["Cu", "3c", 0, 0.5, 0.5], ["Nb", "1b", 0.5, 0.5, 0.5], ["S", "4e", 0.2574, 0.2574, 0.2574]]}}, "measured": ["Measured at 294 K: a = 5.500 Å (Kars et al., Acta Crystallographica E, 2005; COD 2206580). The relaxed volume is 2.2% larger. In the measured cell, the relaxed fractional coordinates put every atom within 0.01 Å of its measured place."], "notes_on_the_results": {"notes": ["Relaxed Cu₃NbS₄: space group P-43m, 8 atoms in the primitive cell, 21.27 Å³ per atom, 4.02 g/cm³", "Neighbours: Cu has 4 S at 2.37 Å and 2 Nb at 2.77 Å [CuS₄ tetrahedron]. Nb has 4 S at 2.32 Å and 6 Cu at 2.77 Å [NbS₄ tetrahedron]. S has 1 Nb at 2.32 Å and 3 Cu at 2.37 Å. The shortest Cu–Cu distance is 3.92 Å.", "Formation energy: −0.621 eV per atom, from fcc Cu (space group Fm-3m), bcc Nb (space group Im-3m) and orthorhombic S₈ (space group Fddd).", "Magnetism: no moments survive from a start with parallel spins.", "Band gap (PBE): 1.66 eV, indirect, from R to X. The least direct gap is 2.06 eV, at a point near k = (0.5, 0.5, 0.3). Here k is in the reciprocal axes of the conventional cell."]}, "run_times": {"this_calculation": ["PBE single point, 2 runs (8 atoms): 6 s (256 k-points) and 10 s (54 k-points, spin-polarised) on 4 vCPUs (AMD EPYC).", "PBE relaxation (8 atoms, 54 k-points, 5 steps): 7 s on 4 vCPUs (AMD EPYC).", "PBE single point with band energies, 3 runs (8 atoms, 54 k-points): from 5 s (bands at 7 k-points) to 7 s (bands at 36 k-points) on 4 vCPUs (AMD EPYC), summing to 18 s.", "Together these used 2.7 vCPU-minutes."]}}